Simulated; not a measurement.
{"formula": "CaBiTiO5", "space_group": "P2_1/c", "property": "magnetic ground state among collinear orders", "method": {"name": "r²SCAN", "program": "dft", "known_error": "On oxides and halides that come out as metals without a U in our tests, it told rightly whether a magnet has a net moment or is an antiferromagnet in 25 of 44, and gave moments to 32 of 38 that have no magnetic order. Its competing phases and elements may have used any of our builds. Put on one zero, their energies agreed within 0.13 meV per atom in nine of ten, but about one magnetic run in fifty ended in another state."}, "notes": ["The values leave out spin–orbit coupling."], "caution": "Some of these results are doubtful; see the notes after them.", "values": {"magnetic_order": "none", "kind_of_order_is_decided_in_this_method": true, "net_moment_μB_per_formula_unit": 0.0}, "structure": {"cell": {"a": 5.802, "b": 10.778, "c": 8.561, "beta": 107.77}, "sites": [["Ca", "4e", 0.0332, 0.0978, 0.1758], ["Bi", "4e", 0.4747, 0.1017, 0.8448], ["Ti", "4e", 0.3774, 0.6188, 0.053], ["O", "4e", 0.2164, 0.7336, 0.5077], ["O", "4e", 0.2263, 0.5373, 0.1818], ["O", "4e", 0.2775, 0.036, 0.0101], ["O", "4e", 0.3367, 0.2071, 0.3426], ["O", "4e", 0.352, 0.541, 0.853]], "relaxed_in": "r²SCAN", "starting_structure": "a calculated one from the Materials Project"}, "ground_state": {"method": "r²SCAN", "program": "dft", "energy_above_hull_meV_per_atom": 137}, "notes_on_the_results": {"notes": ["Learned potentials relaxed some other structures of this formula and put them higher, and DFT didn't calculate them, so one may still be lower.", "No lower state came from starting with parallel or opposed spins.", "The ground state's Fermi level lies about 0.5 eV above a gap of about 0.9 eV, with 4 electrons between them for every 32 atoms, and about 0.6 eV below a gap of about 2.7 eV, with 4 holes between them for every 32 atoms."]}}